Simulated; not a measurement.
{"formula": "Ag2MgSnTe4", "space_group": "I-4", "property": "Seebeck coefficient against doping and temperature", "of": {"carriers": "electrons"}, "method": {"name": "Boltzmann equation at a constant relaxation time, on HSE06's bands with spin–orbit coupling, as our own script fitted them to its levels and r²SCAN's", "program": "The DFT code and BoltzTraP2 26.3.1", "known_error": "In our tests on 16 doped crystals with gaps under 1 eV in r²SCAN, it missed 66 measured coefficients by 20 μV/K in the median, and nine in ten by under 70."}, "notes": ["BoltzTraP2 interpolated the bands from 169 k-points that symmetry leaves distinct, and misses further points near the edges by about 1 meV.", "Each mass is that of one parabolic band with as many electrons and the same conductivity or Seebeck coefficient. Those are of the electrons alone, and count the undoped crystal's own among them.", "The values without an axis are for grains of all orientations side by side.", "While one sign of carrier conducts, the coefficient depends on how the relaxation time changes with energy, and not on its length. The second set of values has scattering in proportion to the density of states, which in doped crystals missed measurements by more, nearly always falling short, and sometimes had the wrong sign.", "Doping only moves the Fermi level in the static crystal's bands, which is crude at 10²¹ per cm³. Phonon drag and polarons are left out, and whether the crystal can be so doped or so heated isn't calculated.", "The remaining notes are on the crystal's structure and ground state.", "r²SCAN+rVV10 puts Cu's and Ag's filled d levels too high, so such a compound's gap is typically 0.6 to 1.1 eV too narrow, and can close.", "With spin–orbit coupling a gap in r²SCAN+rVV10 is usually too narrow, so it needn't be nearer the real one than the gap without."], "caution": "Some of these results are doubtful; see the notes after them.", "structure": {"cell": {"a": 6.453, "c": 12.691}, "sites": [["Ag", "2a", 0, 0, 0], ["Ag", "2c", 0, 0.5, 0.25], ["Mg", "2b", 0, 0, 0.5], ["Sn", "2d", 0, 0.5, 0.75], ["Te", "8g", 0.2481, 0.2499, 0.8759]], "relaxed_in": "r²SCAN+rVV10", "starting_structure": "a calculated one from the Alexandria database"}, "values": {"net_doping_per_cm3": [1e+18, 1e+19, 1e+20, 1e+21], "seebeck_coefficient_microvolt_per_K": {"300 K": [-275, -154, -74, -26], "600 K": [-454, -275, -136, -51], "900 K": [-529, -358, -189, -71]}, "seebeck_coefficient_with_scattering_by_density_of_states_microvolt_per_K": {"300 K": [-173, -17, -14, 14], "600 K": [-301, -119, -20, 25], "900 K": [-389, -203, -53, 23]}, "seebeck_coefficient_by_axis_microvolt_per_K": {"a": {"300 K": [-277, -158, -77, -30], "600 K": [-461, -282, -144, -59], "900 K": [-541, -368, -200, -80]}, "c": {"300 K": [-271, -148, -65, 1], "600 K": [-438, -258, -114, -7], "900 K": [-495, -328, -156, -20]}}, "conductivity_over_relaxation_time_1e18_per_ohm_m_s": {"300 K": [0.18, 1.4, 8.6, 36], "600 K": [0.11, 1.0, 7.5, 34], "900 K": [0.079, 0.74, 6.1, 31]}, "conductivity_over_relaxation_time_by_axis_1e18_per_ohm_m_s": {"a": {"300 K": [0.18, 1.4, 9.3, 46], "600 K": [0.12, 1.1, 8.2, 44], "900 K": [0.086, 0.81, 6.9, 40]}, "c": {"300 K": [0.17, 1.3, 7.3, 15], "600 K": [0.098, 0.89, 6.0, 15], "900 K": [0.064, 0.59, 4.5, 14]}}, "undoped_seebeck_coefficient_microvolt_per_K": {"600 K": -344, "900 K": -168}, "undoped_seebeck_coefficient_with_scattering_by_density_of_states_microvolt_per_K": {"600 K": -683, "900 K": -419}, "undoped_seebeck_coefficient_by_axis_microvolt_per_K": {"a": {"600 K": -376, "900 K": -209}, "c": {"600 K": -274, "900 K": -68}}, "undoped_conductivity_over_relaxation_time_1e18_per_ohm_m_s": {"600 K": 0.0005, "900 K": 0.019}, "undoped_conductivity_over_relaxation_time_by_axis_1e18_per_ohm_m_s": {"a": {"600 K": 0.00052, "900 K": 0.02}, "c": {"600 K": 0.00047, "900 K": 0.017}}, "undoped_carriers_of_each_sign_per_cm3": {"600 K": 3200000000000000.0, "900 K": 1.6e+17}, "fermi_level_above_the_conduction_band_bottom_eV": {"300 K": [0.0, 0.08, 0.2, 0.45], "600 K": [-0.11, 0.02, 0.17, 0.43], "900 K": [-0.26, -0.08, 0.12, 0.41]}, "conductivity_mass_in_electron_masses": {"300 K": [0.16, 0.21, 0.33, 0.79], "600 K": [0.26, 0.28, 0.38, 0.83], "900 K": [0.37, 0.38, 0.46, 0.91]}, "seebeck_mass_in_electron_masses": {"300 K": [0.18, 0.3, 0.55, 0.86], "600 K": [0.37, 0.42, 0.57, 0.86], "900 K": [0.52, 0.54, 0.63, 0.82]}, "highest_power_factor_over_relaxation_time_1e10_W_per_m_K2_s": {"300 K": 4.9, "600 K": 14, "900 K": 23}, "doping_at_that_power_factor_per_cm3": {"300 K": 5e+19, "600 K": 1e+20, "900 K": 2e+20}, "seebeck_coefficient_at_that_power_factor_microvolt_per_K": {"300 K": -96, "600 K": -130, "900 K": -148}, "with_a_coefficient_of_at_least_100_microvolt_per_K": {"highest_power_factor_over_relaxation_time_1e10_W_per_m_K2_s": {"300 K": 4.9}, "doping_at_that_power_factor_per_cm3": {"300 K": 5e+19}, "seebeck_coefficient_at_that_power_factor_microvolt_per_K": {"300 K": -101}}, "gap_of_these_bands_eV": 0.89}, "ground_state": {"method": "r²SCAN+rVV10", "program": "dft", "energy_above_hull_meV_per_atom": 35, "magnetic_order": "none"}, "notes_on_the_results": {"notes": ["The bands are r²SCAN's, corrected by a fit to HSE06's own levels at 35 k-points. Near the edges the fit misses a point that is left out of it by about 2 meV, on average.", "The bands have a gap of 0.89 eV, against a gap of 0.50 eV in r²SCAN with spin–orbit coupling.", "Within 0.3 eV of their bottom, the conduction bands have minima at Γ (one valley) and at the zone-boundary point k = (0.5, 0.5, 0) (2 valleys, 0.10 eV higher). Here k is in the reciprocal axes of the conventional cell. Valleys with a barrier of under 15 meV between them count as one.", "The undoped crystal's own electrons and holes change the coefficient by 10 μV/K or more up to 10¹⁸ per cm³ at 900 K, and the second set's often at heavier doping and lower temperature too. Those values hang on the gap, and on giving electrons and holes the same relaxation time.", "The undoped values hang on the gap, and the coefficient above all on the assumption that electrons and holes have the same relaxation time. At 600 K they hold only for a perfect crystal, since a real one's defects can outnumber so few carriers. At 300 K the gap is too wide for the sums to give them.", "The highest power factor is sought among the dopings of 10¹⁷ to 10²¹ per cm³ that give the coefficient the carriers' own sign, and leave the Fermi level within 0.5 eV of the gap. At 300 K its coefficient is under 100 μV/K in size, so the carriers' own conduction of heat would leave a poor thermoelectric."]}, "run_times": {"this_property": ["r²SCAN single point, 2 runs (8 atoms): 8 s (32 k-points) and 17 s (128 k-points) on 4 vCPUs (AMD EPYC).", "r²SCAN single point with band energies, 2 runs (8 atoms, 5×5×5 k-mesh): 13 s (bands at 3 k-points) and 34 s (bands at 80 k-points) on 4 vCPUs (AMD EPYC).", "r²SCAN+SOC single point with band energies, 5 runs (8 atoms, 75 k-points): from 17 s (bands at 24 k-points) to 52 s (bands at 86 k-points) on 16 vCPUs (AMD EPYC), summing to 2.5 min.", "Gaussian-process model of a hybrid's correction to the bands, 3 runs: 1 to 2 s each on 4 vCPUs (AMD EPYC), summing to 4 s.", "HSE06+SOC single point with band energies, 2 runs (8 atoms, 16 k-points, light settings): 4.2 min (bands at 12 k-points) and 4.7 min (bands at 18 k-points) on 16 vCPUs (AMD EPYC).", "BoltzTraP2, band interpolation and Boltzmann transport (8 atoms, 10 bands, 169 irreducible k-points): 12 s on 4 vCPUs (AMD EPYC).", "BoltzTraP2, band interpolation and search for valleys (8 atoms, 10 bands, 169 irreducible k-points): 8 s on 4 vCPUs (AMD EPYC).", "Together these used 3.1 vCPU-hours."]}}